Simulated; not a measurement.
{"material": "I4₁md NbAs(001) on P4/mmm BaNb₄O₆(001)", "family": "joints between two conductors", "design": {"substrate": "BaNb4O6", "film": "NbAs", "fit": 1}, "method": "One abrupt interface between two stoichiometric slabs in vacuum, at 0 K, with the film strained to the substrate. Indices are on the axes of each space group's standard setting. Each crystal was relaxed beforehand in r²SCAN+rVV10 in VASP. The learned potential PET-MAD ranked its faces and endings, and with D3 chose the arrangement, and but for magnetic metals and some other magnets set the film's thinning and inner displacements and each slab's far face, which DFT holds as they are. On earlier builds of our DFT code (PAW, 480 eV, dipole correction), r²SCAN+rVV10 first relaxed up to 6 Å on each side of the interface, and the same atoms of each slab alone, for up to three pairs of endings. The reported pair is the one that then had the highest work of separation less the cost of its two cuts, which is the potential's less what the bare slabs gain in DFT. The (001) of NbAs is cut with its metal outermost. Wherever its bare slab's outer plane isn't yet wholly of As, the method starts that slab again with its outer bilayer slid and turned over, so that each Nb lies over an atom of As in the next bilayer, and each As over one of Nb. The film is then joined to the substrate again. PET-MAD, with D3, tries 48 placings of the two relaxed slabs as rigid bodies, and r²SCAN+rVV10 relaxes the best. That cell ends 0.36 J/m² below the first, so it's reported, and its positions from the learned potential are that placing's. In the reported joined cell, NbAs's outer plane is wholly of As. The other bare slab is the search's own, and may not be its lowest.", "check_against_measurements": {"summary": "The works were compared with published values for 30 pairs. The 6 pairs of solid elements, whose values rest on estimated surface energies, were 0.27 J/m² off (root mean square), but the 24 of a metal on a carbide, nitride or boride, mostly measured as liquid drops and then raised by 28% (the median by which the solid metals' calculated surface energies exceed their liquids' measured surface tensions), were 1.3 J/m² too high on average, and their differences hardly beat predicting none (1.15 against 1.26 J/m²). The work functions of 41 faces, nearly all of elements, were 0.31 eV off, and 0.11 eV too low on average. Works between other compounds, and the distance, are unchecked. About a fifth of the library was added after this comparison: most of its magnets, ordered alloys and semimetals, every crystal of over 24 atoms, and those with Pr, Nd or a noble gas.", "properties": {"work of separation": {"bar": "missed, with an error in a change of 1.18 J/m², against a bar of 0.45 and 1.44 for predicting no change", "least_change_taken_as_resolved": "1.45 J/m²"}, "contact potential": {"bar": "missed, with an error in a change of 0.41 eV, against a bar of 0.30 and 0.82 for predicting no change", "least_change_taken_as_resolved": "0.45 eV"}}}, "warnings": ["Nothing tests how far the two crystals would react in time, or whether this interface could be grown. Other faces, endings or oxygen contents can give very different values."], "caution": "Some of these results are doubtful; see the notes after them.", "substrate": {"formula": "BaNb4O6", "space_group": "P4/mmm", "lattice_lengths_A": [4.181, 4.181, 8.195], "face": "(001)", "cells_in_the_ending": 1, "outer_planes_before_relaxing": "NbO₂, Nb₂O at 2.1 Å", "on_the_relaxed_bare_face": "each element's outermost atom lies at a depth of 0.0 Å for O, 0.1 Å for Nb and 6.2 Å for Ba", "bare_work_function_eV": 3.17}, "film": {"formula": "NbAs", "space_group": "I4_1md", "lattice_lengths_A": [3.454, 3.454, 11.718], "face": "(001)", "cells_in_the_ending": 1, "outer_planes_before_relaxing": "Nb, As at 1.0 Å, Nb at 2.9 Å", "on_the_relaxed_bare_face": "each element's outermost atom lies at a depth of 0.0 Å for As and 1.1 Å for Nb", "note": "The lattice lengths are the unstrained crystal's, and the bare levels the strained film's.", "bare_work_function_eV": 4.45}, "fit": "8 cells of NbAs(001) on 5 of BaNb₄O₆(001), with [110] along [120], in 87.4 Å² and 174 atoms; the film is strained by −4.3% and −4.3% in the plane and +4.8% along its normal", "values": {"work_of_separation_J_per_m2": 0.87, "shortest_distance_across_A": 2.83, "contact_potential_eV": 1.28}, "standard_errors": {}, "definitions": {"work_of_separation_J_per_m2": "The energy to part the interface into two relaxed slabs, with the film still strained.", "shortest_distance_across_A": "The shortest distance between an atom of the substrate and one of the film.", "contact_potential_eV": "The film's work function less the substrate's, on the bare faces that join."}, "search": ["the learned potential PET-MAD, with D3's dispersion, relaxed 32 placings of 2 pairs of endings, and has a work of separation of 2.66 J/m² for the first joined cell, against its own bare slabs", "BaNb₄O₆ ends, before relaxing and in one cell of its face, in NbO₂, Nb₂O at 2.1 Å", "NbAs ends, before relaxing and in one cell of its face, in Nb, As at 1.0 Å, Nb at 2.9 Å"], "other_endings": ["ranked 1.03 J/m² behind, before the first pair was started again, was the pair with BaNb₄O₆ ending in BaO, NbO₂ at 2.0 Å", "only the first pair of endings was started again, so the others' values aren't given"], "bonding": "shortest distance across 2.83 Å (As–Nb, the film's atom first); contacts within 1.17 times their covalent radii and 0.7 Å of both atoms' shortest: As–Nb 4.6 per nm² at 2.83 Å, Nb–Nb 1.1 per nm² at 3.83 Å", "structure": {"cell_A": [[4.181, 8.362, 0.0], [-8.362, 4.181, 0.0], [0.0, 0.0, 40.32]], "symbols": "Ba O O O Nb Nb Nb O Nb O O Ba O O O Nb Nb Nb O Nb O O Ba O O O Nb Nb Nb O Nb O O Ba O O O Nb Nb Nb O Nb O O Ba O O O Nb Nb Nb O Nb O O Ba O O O Nb Nb Nb O Nb O O Ba O O O Nb Nb Nb O Nb O O Ba O O O Nb Nb Nb O Nb O O Ba O O O Nb Nb Nb O Nb O O Ba O O O Nb Nb Nb O Nb O O As Nb As Nb As Nb As Nb As Nb As Nb As Nb As Nb As Nb As Nb As Nb As Nb As Nb As Nb As Nb As Nb As Nb As Nb As Nb As Nb As Nb As Nb As Nb As Nb As Nb As Nb As Nb As Nb As Nb As Nb As Nb As Nb", "substrate_atoms": 110, "positions_from_the_learned_potential_A": [[-4.18, 4.18, 6.7], [-2.1, 6.27, 6.59], [-4.18, 6.27, 8.54], [-2.09, 4.18, 8.54], [-2.09, 6.27, 8.63], [-4.18, 6.27, 10.67], [-2.09, 4.18, 10.67], [-4.18, 4.18, 10.64], [-2.09, 6.27, 12.68], [-4.18, 6.27, 12.77], [-2.09, 4.18, 12.77], [-4.18, 4.18, 14.76], [-2.09, 6.27, 14.76], [-4.18, 6.27, 16.75], [-2.09, 4.18, 16.75], [-2.09, 6.27, 16.83], [-4.18, 6.27, 18.88], [-2.09, 4.18, 18.88], [-4.18, 4.18, 18.82], [-2.09, 6.27, 20.83], [-4.18, 6.27, 20.93], [-2.09, 4.18, 20.93], [-4.18, 8.36, 6.7], [-2.1, 10.45, 6.59], [-4.18, 10.45, 8.54], [-2.09, 8.36, 8.54], [-2.09, 10.45, 8.63], [-4.18, 10.45, 10.67], [-2.09, 8.36, 10.67], [-4.18, 8.36, 10.64], [-2.09, 10.45, 12.68], [-4.18, 10.45, 12.77], [-2.09, 8.36, 12.77], [-4.18, 8.36, 14.76], [-2.09, 10.45, 14.76], [-4.18, 10.45, 16.75], [-2.09, 8.36, 16.75], [-2.09, 10.45, 16.83], [-4.18, 10.45, 18.88], [-2.09, 8.36, 18.88], [-4.18, 8.36, 18.82], [-2.09, 10.45, 20.83], [-4.18, 10.45, 20.93], [-2.09, 8.36, 20.93], [-8.36, 4.18, 6.7], [-6.28, 6.27, 6.59], [-0.0, 2.09, 8.54], [-6.27, 4.18, 8.54], [-6.27, 6.27, 8.63], [-0.0, 2.09, 10.67], [-6.27, 4.18, 10.67], [-4.18, 12.54, 10.64], [-6.27, 6.27, 12.68], [-0.0, 2.09, 12.77], [-6.27, 4.18, 12.77], [0.0, 0.0, 14.76], [-6.27, 6.27, 14.76], [-0.0, 2.09, 16.75], [-6.27, 4.18, 16.75], [-6.27, 6.27, 16.83], [-0.0, 2.09, 18.88], [-6.27, 4.18, 18.88], [-4.18, 12.54, 18.82], [-6.27, 6.27, 20.83], [-0.0, 2.09, 20.93], [-6.27, 4.18, 20.93], [0.0, 4.18, 6.7], [2.09, 6.27, 6.59], [-0.0, 6.27, 8.54], [2.09, 4.18, 8.54], [2.09, 6.27, 8.63], [-0.0, 6.27, 10.67], [-6.27, 8.36, 10.67], [-0.0, 4.18, 10.64], [2.09, 6.27, 12.68], [-0.0, 6.27, 12.77], [2.09, 4.18, 12.77], [-0.0, 4.18, 14.76], [2.09, 6.27, 14.76], [0.0, 6.27, 16.75], [2.09, 4.18, 16.75], [2.09, 6.27, 16.83], [-0.0, 6.27, 18.88], [-6.27, 8.36, 18.88], [-0.0, 4.18, 18.82], [2.09, 6.27, 20.83], [0.0, 6.27, 20.93], [2.09, 4.18, 20.93], [0.0, 8.36, 6.7], [-2.1, 2.09, 6.59], [-4.18, 2.09, 8.54], [2.09, 8.36, 8.54], [-2.09, 2.09, 8.63], [-0.0, 10.45, 10.67], [2.09, 8.36, 10.67], [-0.0, 8.36, 10.64], [-2.09, 2.09, 12.68], [-4.18, 2.09, 12.77], [2.09, 8.36, 12.77], [0.0, 8.36, 14.76], [-2.09, 2.09, 14.76], [0.0, 10.45, 16.75], [2.09, 8.36, 16.75], [-2.09, 2.09, 16.83], [-0.0, 10.45, 18.88], [2.09, 8.36, 18.88], [0.0, 8.36, 18.82], [-2.09, 2.09, 20.83], [-4.18, 2.09, 20.93], [2.09, 8.36, 20.93], [-3.14, 10.46, 33.73], [-1.05, 9.41, 32.67], [-2.61, 8.89, 30.67], [-1.57, 10.98, 29.6], [-1.05, 9.41, 27.64], [-3.14, 10.46, 26.57], [-1.05, 4.19, 23.66], [-4.18, 8.37, 24.8], [-5.23, 6.28, 33.73], [-3.14, 5.23, 32.67], [-4.7, 4.71, 30.67], [-3.66, 6.8, 29.6], [-3.14, 5.23, 27.64], [-5.23, 6.28, 26.57], [2.09, 5.23, 23.66], [1.04, 3.14, 24.8], [-0.0, 1.05, 33.73], [-6.28, 4.19, 32.67], [-3.66, 12.03, 30.67], [-6.8, 5.76, 29.6], [-6.27, 4.19, 27.64], [-0.0, 1.05, 26.57], [-4.18, 3.14, 23.66], [3.14, 7.32, 24.8], [1.04, 8.37, 33.73], [3.13, 7.32, 32.67], [1.57, 6.8, 30.67], [2.61, 8.89, 29.6], [3.13, 7.32, 27.64], [1.04, 8.37, 26.57], [-2.09, 7.32, 23.66], [-0.0, 6.28, 24.8], [2.09, 5.24, 33.73], [-4.19, 8.37, 32.67], [-5.75, 7.85, 30.67], [-4.7, 9.94, 29.6], [-4.18, 8.37, 27.64], [2.09, 5.23, 26.57], [-0.0, 1.05, 23.66], [-6.27, 4.19, 24.8], [-1.05, 4.19, 33.73], [1.04, 3.14, 32.67], [-0.52, 2.62, 30.67], [0.52, 4.71, 29.6], [1.04, 3.14, 27.64], [-1.05, 4.19, 26.57], [-5.23, 6.28, 23.66], [-1.05, 9.41, 24.8], [-4.18, 3.14, 33.73], [-2.1, 2.1, 32.67], [0.52, 9.94, 30.67], [-2.61, 3.67, 29.6], [-2.09, 2.1, 27.64], [-4.18, 3.14, 26.57], [-3.14, 10.46, 23.66], [-3.14, 5.23, 24.8], [-2.09, 7.33, 33.73], [-0.01, 6.28, 32.67], [-1.57, 5.76, 30.67], [-0.52, 7.85, 29.6], [-0.0, 6.28, 27.64], [-2.09, 7.32, 26.57], [1.04, 8.37, 23.66], [-2.09, 2.1, 24.8]], "relaxed_positions_A": [[-4.18, 4.18, 6.7], [-2.1, 6.27, 6.59], [-4.18, 6.27, 8.54], [-2.09, 4.18, 8.54], [-2.09, 6.27, 8.63], [-4.18, 6.27, 10.67], [-2.09, 4.18, 10.67], [-4.18, 4.18, 10.64], [-2.09, 6.27, 12.68], [-4.18, 6.27, 12.77], [-2.09, 4.18, 12.77], [-4.18, 4.18, 14.76], [-2.09, 6.27, 14.76], [-4.18, 6.27, 16.74], [-2.09, 4.18, 16.74], [-2.09, 6.27, 16.84], [-4.18, 6.27, 18.88], [-2.09, 4.17, 18.88], [-4.18, 4.18, 18.83], [-2.08, 6.3, 20.94], [-4.15, 6.28, 20.9], [-2.12, 4.19, 20.9], [-4.18, 8.36, 6.7], [-2.1, 10.45, 6.59], [-4.18, 10.45, 8.54], [-2.09, 8.36, 8.54], [-2.09, 10.45, 8.63], [-4.18, 10.45, 10.67], [-2.09, 8.36, 10.67], [-4.18, 8.36, 10.64], [-2.09, 10.45, 12.68], [-4.18, 10.45, 12.77], [-2.09, 8.36, 12.77], [-4.18, 8.36, 14.76], [-2.09, 10.45, 14.76], [-4.18, 10.45, 16.74], [-2.09, 8.36, 16.74], [-2.09, 10.46, 16.84], [-4.18, 10.45, 18.88], [-2.09, 8.36, 18.88], [-4.18, 8.36, 18.82], [-2.12, 10.46, 20.94], [-4.22, 10.44, 20.9], [-2.1, 8.4, 20.9], [-8.36, 4.18, 6.7], [-6.28, 6.27, 6.59], [-0.0, 2.09, 8.54], [-6.27, 4.18, 8.54], [-6.27, 6.27, 8.63], [-0.0, 2.09, 10.67], [-6.27, 4.18, 10.67], [-4.18, 12.54, 10.64], [-6.27, 6.27, 12.68], [0.0, 2.09, 12.77], [-6.27, 4.18, 12.77], [0.0, 0.0, 14.76], [-6.27, 6.27, 14.76], [0.0, 2.09, 16.74], [-6.27, 4.18, 16.75], [-6.27, 6.27, 16.84], [-0.01, 2.09, 18.88], [-6.27, 4.18, 18.9], [-4.18, 12.54, 18.83], [-6.24, 6.26, 20.94], [0.01, 2.12, 20.9], [-6.27, 4.18, 20.95], [0.0, 4.18, 6.7], [2.09, 6.27, 6.59], [-0.0, 6.27, 8.54], [2.09, 4.18, 8.54], [2.09, 6.27, 8.63], [-0.0, 6.27, 10.67], [-6.27, 8.36, 10.67], [-0.0, 4.18, 10.64], [2.09, 6.27, 12.68], [0.0, 6.27, 12.77], [2.09, 4.18, 12.77], [0.0, 4.18, 14.76], [2.09, 6.27, 14.76], [-0.0, 6.27, 16.75], [2.09, 4.18, 16.74], [2.09, 6.27, 16.84], [-0.0, 6.27, 18.9], [-6.27, 8.36, 18.88], [0.0, 4.18, 18.83], [2.08, 6.24, 20.94], [0.0, 6.27, 20.95], [2.1, 4.15, 20.9], [0.0, 8.36, 6.7], [-2.1, 2.09, 6.59], [-4.18, 2.09, 8.54], [2.09, 8.36, 8.54], [-2.09, 2.09, 8.63], [-0.0, 10.45, 10.67], [2.09, 8.36, 10.67], [-0.0, 8.36, 10.64], [-2.09, 2.09, 12.68], [-4.18, 2.09, 12.77], [2.09, 8.36, 12.77], [0.0, 8.36, 14.76], [-2.09, 2.09, 14.76], [-0.0, 10.45, 16.74], [2.09, 8.36, 16.74], [-2.09, 2.09, 16.83], [0.01, 10.45, 18.88], [2.09, 8.38, 18.88], [-0.0, 8.36, 18.83], [-2.09, 2.09, 20.92], [-4.19, 2.06, 20.9], [2.12, 8.35, 20.9], [-3.14, 10.46, 33.71], [-1.05, 9.41, 32.64], [-2.61, 8.89, 30.65], [-1.57, 10.98, 29.58], [-1.04, 9.41, 27.61], [-3.13, 10.46, 26.55], [-1.05, 4.18, 23.66], [-4.18, 8.37, 24.76], [-5.23, 6.28, 33.71], [-3.14, 5.23, 32.64], [-4.7, 4.71, 30.65], [-3.66, 6.8, 29.58], [-3.14, 5.23, 27.61], [-5.23, 6.28, 26.55], [2.1, 5.26, 23.59], [1.04, 3.16, 24.77], [-0.0, 1.05, 33.71], [-6.28, 4.19, 32.64], [-3.66, 12.03, 30.65], [-6.79, 5.76, 29.58], [-6.27, 4.19, 27.62], [0.0, 1.05, 26.55], [-4.17, 3.14, 23.66], [3.16, 7.32, 24.77], [1.04, 8.37, 33.71], [3.13, 7.32, 32.64], [1.57, 6.8, 30.65], [2.61, 8.89, 29.58], [3.14, 7.33, 27.61], [1.04, 8.37, 26.55], [-2.1, 7.3, 23.59], [0.0, 6.28, 24.77], [2.09, 5.23, 33.71], [-4.19, 8.37, 32.64], [-5.75, 7.85, 30.65], [-4.7, 9.94, 29.58], [-4.18, 8.37, 27.61], [2.09, 5.24, 26.55], [-0.01, 1.05, 23.66], [-6.27, 4.19, 24.78], [-1.05, 4.19, 33.71], [1.04, 3.14, 32.64], [-0.52, 2.62, 30.65], [0.52, 4.71, 29.58], [1.04, 3.15, 27.61], [-1.04, 4.19, 26.55], [-5.25, 6.29, 23.6], [-1.04, 9.39, 24.77], [-4.18, 3.14, 33.71], [-2.1, 2.1, 32.64], [0.52, 9.94, 30.65], [-2.61, 3.66, 29.58], [-2.09, 2.1, 27.61], [-4.18, 3.14, 26.55], [-3.11, 10.44, 23.6], [-3.16, 5.23, 24.77], [-2.09, 7.32, 33.71], [-0.0, 6.28, 32.64], [-1.57, 5.76, 30.65], [-0.52, 7.85, 29.58], [-0.0, 6.28, 27.61], [-2.09, 7.31, 26.54], [1.05, 8.37, 23.66], [-2.09, 2.1, 24.75]], "largest_force_eV_per_A": 0.068}, "notes_on_the_results": {"warnings": ["The joined cell has rearranged, moving an atom of Nb in NbAs by 2.1 Å, and another search could end elsewhere.", "Alone, the slab of NbAs has rearranged, moving an atom of Nb by 2.1 Å, much as in the joined cell. Its bare levels are that slab's, and the work is measured against it.", "The new slab is one more start, and not a search of the face's reconstructions, and the second joined cell is one more placing. A lower joined cell would have a higher work, and could have another line-up and dipole. The comparison with measurements had each search's own bare slabs and joined cell, so it doesn't test a work that is found this way.", "The pairs of endings were ranked before this one was started again, and another could come first if it were too. The standard errors don't allow for that, or for a tie between endings."]}, "run_times": ["structure search with the learned potential PET-MAD and D3 (174 atoms): 285 s on 16 vCPUs (AMD EPYC).", "r²SCAN+rVV10 relaxation of a slab in our DFT code, 6 runs (64 to 174 atoms): 57 to 1,263 s each on 16 vCPUs (AMD EPYC, Intel Xeon).", "r²SCAN+rVV10 single point of a slab in our DFT code, 2 runs (174 atoms): 239 to 525 s each on 60 vCPUs (Intel Xeon).", "r²SCAN+rVV10 single point of a slab in our DFT code, 3 runs (64 to 110 atoms): 41 to 263 s each on 16 vCPUs (AMD EPYC, Intel Xeon).", "r²SCAN+rVV10 single point of a slab in our DFT code, 2 runs (174 atoms): 227 to 432 s each on 32 vCPUs (AMD EPYC, Intel Xeon).", "r²SCAN+rVV10 single point of a slab in our DFT code, 2 runs (64 to 110 atoms): 28 to 130 s each on 16 vCPUs (AMD EPYC).", "r²SCAN+rVV10 relaxation of a slab in our DFT code (64 atoms): 187 s on 8 vCPUs (Intel Xeon).", "r²SCAN+rVV10 single point of a slab in our DFT code (64 atoms): 226 s on 8 vCPUs (Intel Xeon).", "search of a film's placings with the learned potential PET-MAD and D3 (174 atoms): 46 s on 16 vCPUs (Intel Xeon).", "r²SCAN+rVV10 relaxation of a slab in our DFT code (174 atoms): 372 s on 16 vCPUs (AMD EPYC)."]}